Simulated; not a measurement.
{"formula": "Tl3Zn2F7", "space_group": "I4/mmm", "property": "Bader charges", "method": {"name": "r²SCAN, with Bader's analysis of the density", "program": "our DFT code", "known_error": "In our tests on over 100 crystals, our DFT code's and VASP's mean charges of an element differed by 0.01 e in the median, and by about 0.3 e at most, in perchlorates, where our DFT code's match a calculation with all the electrons."}, "notes": ["A Bader charge is not an oxidation state: in a salt it's usually smaller, and in an alloy it also counts how the atoms share the space.", "Our own script averages the atoms' charges, and gives any maximum of the density on a bond between two like atoms of a non-metal or metalloid to those atoms.", "The values leave out spin–orbit coupling.", "The remaining notes are on the crystal's structure and ground state.", "Without spin–orbit coupling, the gap in r²SCAN of a halide of Tl or Pb is typically about 10% too narrow.", "With spin–orbit coupling a gap in r²SCAN is usually too narrow, so it needn't be nearer the real one than the gap without."], "values": {"mean_charges_e": {"Tl": 0.87, "Zn": 1.51, "F": -0.81}, "mean_basin_volumes_Å3": {"Tl": 26.6, "Zn": 8.4, "F": 13.0}}, "structure": {"cell": {"a": 4.109, "c": 22.208}, "sites": [["Tl", "2a", 0, 0, 0], ["Tl", "4e", 0, 0, 0.186], ["Zn", "4e", 0, 0, 0.4071], ["F", "2b", 0, 0, 0.5], ["F", "4e", 0, 0, 0.3175], ["F", "8g", 0, 0.5, 0.0935]], "relaxed_in": "r²SCAN", "starting_structure": "a calculated one, made by putting other elements into a structure from the Materials Project or the Crystallography Open Database and relaxing it with the learned potential PET-OMat"}, "ground_state": {"method": "r²SCAN", "program": "our DFT code", "energy_above_hull_meV_per_atom": 0, "magnetic_order": "none"}, "run_times": {"this_property": ["Our DFT code, r²SCAN single point with Bader charges (12 atoms, 243 k-points): 13 s on 4 vCPUs (Intel Xeon)."]}}